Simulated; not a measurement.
{"formula": "Li2Mn3RhO8", "space_group": "C2/m", "property": "relaxed structure and formation energy", "method": {"name": "r²SCAN+U (U = 1.7 eV on Mn)", "program": "dft", "known_error": "On oxides and halides with a U in our tests, it missed measured formation enthalpies by 0.03 eV per atom and volumes by 1% on average. Its competing phases and elements may have used any of our builds. Put on one zero, their energies agreed within 0.13 meV per atom in nine of ten, but about one magnetic run in fifty ended in another state."}, "notes": ["A learned potential took the relaxation's first steps, and DFT finished it. No distortion of lower symmetry was looked for, except any that an order of spins or orbitals brings, so the crystal may be unstable against one.", "The hull is built from a list of measured and predicted phases of these elements, in the same method. Most of those were relaxed by a learned potential and then loosely by DFT, which in a few left the potential's cell as it was.", "The energies of the metals with a U, and of O₂, F₂ and Cl₂, each have a shift that is fitted to measured formation enthalpies.", "A label such as Mn1 counts that element's sites, in the structure's order.", "The formation energy is relative to bcc Li, Mn's fitted energy, fcc Rh and O₂'s fitted energy.", "Our list of phases has no other structure of this formula, so none was compared.", "In our tests on oxides, the gap in r²SCAN with a U missed measured ones by 0.5 eV on average, and was about as often too wide as too narrow.", "r²SCAN+U can choose the wrong magnetic order, or give one to a crystal that really has none."], "caution": "Some of these results are doubtful; see the notes after them.", "structure": {"cell": {"a": 10.27, "b": 5.727, "c": 5.854, "beta": 123.98}, "sites": [["Li", "4i", 0.3852, 0, 0.1383], ["Mn", "2a", 0, 0, 0], ["Mn", "4f", 0.25, 0.25, 0.5], ["Rh", "2c", 0, 0, 0.5], ["O", "4i", 0.2395, 0, 0.7094], ["O", "4i", 0.2584, 0, 0.2934], ["O", "8j", 0.026, 0.2312, 0.2624]], "relaxed_in": "r²SCAN+U (U = 1.7 eV on Mn)", "before_relaxation": {"source": "a guess, made by putting other elements into another crystal's structure, and relaxing or resizing it with learned potentials", "space_group": "C2/m", "cell": {"a": 10.218, "b": 5.71, "c": 5.838, "beta": 124.06}, "sites": [["Li", "4i", 0.3836, 0, 0.1356], ["Mn", "2a", 0, 0, 0], ["Mn", "4f", 0.25, 0.25, 0.5], ["Rh", "2c", 0, 0, 0.5], ["O", "4i", 0.2407, 0, 0.7116], ["O", "4i", 0.2589, 0, 0.2936], ["O", "8j", 0.0253, 0.2319, 0.262]]}}, "values": {"formation_energy_eV_per_atom": -1.904, "energy_above_hull_meV_per_atom": 1, "band_gap_eV": 0.41, "gap_is_direct": false, "least_direct_gap_eV": 0.99, "density_g_per_cm3": 4.76, "volume_Å3_per_atom": 10.2, "magnetic_order": "ferromagnetic", "kind_of_order_is_decided_in_this_method": true, "net_moment_μB_per_formula_unit": 10.0, "dimensions_of_bonding": 3, "is_polar": false, "nearest_neighbours_Å": {"Mn–O": 1.91, "Li–O": 1.95, "Rh–O": 2.04}, "neighbours": {"Li": "4 O (2 at 1.95, 1 at 1.96 and 1 at 2.08 Å) [LiO₄ tetrahedron, angles 104 to 112°]", "Mn1": "6 O (4 at 1.93 and 2 at 2.21 Å) [MnO₆ octahedron, uneven bonds, angles 79 to 101°]", "Mn2": "6 O (4 at 1.91 and 2 at 1.93 Å) [MnO₆ octahedron, angles 83 to 97°]", "Rh": "6 O (4 at 2.04 and 2 at 2.05 Å) [RhO₆ octahedron, angles 81 to 99°]", "O1 and O3": "2 Mn at 1.91 to 1.93 Å, 1 Rh at 2.04 to 2.05 Å and 1 Li at 1.95 to 2.08 Å", "O2": "3 Mn (2 at 1.91 and 1 at 2.21 Å) and 1 Li at 1.96 Å"}, "shortest_distances_of_other_pairs_Å": {"Mn–Mn": 2.86, "Mn–Rh": 2.93, "Li–Rh": 3.36, "Li–Mn": 3.36, "Li–Li": 3.51}, "lowest_mixture_of_other_formulas": [{"formula": "LiMnRhO4", "space_group": "Imma", "share_of_atoms": 0.5, "formation_energy_eV_per_atom": -1.736, "structure_is_from": "the Materials Project"}, {"formula": "Li5Mn7O16", "space_group": "Pnnm", "share_of_atoms": 0.4, "formation_energy_eV_per_atom": -2.078, "structure_is_from": "the Materials Project"}, {"formula": "Mn3O4", "space_group": "I4_1/amd", "share_of_atoms": 0.1, "formation_energy_eV_per_atom": -2.061}], "energy_above_that_mixture_meV_per_atom": 1}, "notes_on_the_results": {"notes": ["Through its 4 O, Li shares corners with 9 Mn and 3 Rh. Through its 6 O, each Mn shares edges with 4 Mn and 2 Rh, and corners with 6 Li. Through its 6 O, Rh shares edges with 6 Mn, and corners with 6 Li.", "The relaxed crystal is itself among the listed phases, one built by analogy with a form of Li₂CoMn₃O₈.", "The gap depends on the magnetic order: on the k-points of the final runs in r²SCAN+U, an order with opposed spins at +2.0 meV per Mn has a gap about 0.4 eV wider than the given order's.", "Occupations of the d shells' natural orbitals, out of 1 for each spin, with U = 1.7 eV on Mn: Mn1, majority 1.00, 0.99 × 2, 0.98, 0.46 and minority 0.25, 0.17, 0.08, 0.06 × 2; Mn2, majority 1.00, 0.99 × 2, 0.52, 0.49 and minority 0.34, 0.30, 0.12, 0.11, 0.10.", "The electrons with a U may settle in several states, and this is the lowest that a search found in this cell.", "The band gap is indirect, from Γ to the zone-boundary point k = (1, 0, 0). Both edges of the gap belong to the majority spin. The least direct gap within one spin lies at a point near k = (0.45, 0.43, −0.29). Here k is in the reciprocal axes of the conventional cell."]}, "run_times": {"relaxation_and_ground_state": ["The learned potential PET-OMat, first guess at the structure, which DFT may not use (14 atoms): 13 s on 4 vCPUs (AMD EPYC).", "r²SCAN+U single point, 18 runs (14 atoms, spin-polarised): from 12 s (48 k-points, light settings) to 31 s (4×4×4 k-mesh) on 4 vCPUs (Intel Xeon), summing to 6.7 min.", "r²SCAN+U single point, 12 runs (spin-polarised): from 6 s (28 atoms, 50 k-points, light settings) to 40 s (28 atoms, 160 k-points) on 16 vCPUs, summing to 3.3 min.", "r²SCAN+U search for the lowest filling of the orbitals, 2 runs (14 atoms, 16 k-points, spin-polarised, light settings): 18 to 22 s each on 4 vCPUs (Intel Xeon).", "r²SCAN+U relaxation (14 atoms, 5×5×5 k-mesh, spin-polarised, 8 steps): 20 s on 16 vCPUs (Intel Xeon).", "r²SCAN+U single point with band energies, 3 runs (14 atoms, 320 k-points, spin-polarised): from 24 s (bands at 25 k-points) to 36 s (bands at 243 k-points) on 16 vCPUs (Intel Xeon), summing to 90 s.", "Together these used 1.9 vCPU-hours."]}}